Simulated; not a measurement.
{"formula": "Hf3SnO8", "space_group": "P2", "property": "point defect", "of": {"defect": "Cl on O's site", "site": ["O", "2e", 0.231, 0.9239, 0.329]}, "method": {"name": "r²SCAN supercell at one k-point, searched from several starting structures in PBEsol, corrected for its size, and set against HSE06's band edges", "program": "VASP 6.6.1, with our DFT code for the band edges and the permittivity, and pydefect 0.10.1 for the correction", "known_error": "Twenty donors' levels were 0.15 eV from measured ones on average, but the seven deeper than 0.1 eV were 0.4 off and the worst 1.4; formation energies were 0.5 eV off for Schottky and Frenkel pairs, nearly all in halides, and a like calculation of neutral oxygen vacancies was 0.8 eV off."}, "notes": ["The remaining notes are on the crystal's structure and ground state.", "The gap in r²SCAN is typically 20 to 30% too narrow, by our tests."], "caution": "Some of these results are doubtful; see the notes after them.", "values": {"host_band_gap_eV": 5.51, "stable_charges": [1], "further_charges_may_be_stable": true, "transition_levels": [], "formation_energy_with_fermi_level_at_valence_band_top_eV": {"+1": -1.08}, "formation_energy_with_fermi_level_in_mid_gap_eV": 1.67, "growth_for_these_energies": {"favours_the_defect": "most", "chemical_potentials_from_elements_at_0_K_eV": {"Cl": -1.2, "O": -2.29}, "in_equilibrium_with": ["the phases into which the crystal would decompose, in its place", "solid SnO₂ from the Materials Project", "solid SnCl₂ from the Materials Project"]}}, "structure": {"cell": {"a": 4.882, "b": 5.728, "c": 5.217, "beta": 90.51}, "sites": [["Hf", "1a", 0, 0, 0], ["Hf", "1b", 0, 0.6424, 0.5], ["Hf", "1c", 0.5, 0.4998, 0], ["Sn", "1d", 0.5, 0.1474, 0.5], ["O", "2e", 0.2208, 0.7115, 0.83], ["O", "2e", 0.231, 0.9239, 0.329], ["O", "2e", 0.2729, 0.4225, 0.3251], ["O", "2e", 0.2752, 0.2105, 0.8249]], "relaxed_in": "r²SCAN", "starting_structure": "a calculated one from the Materials Project"}, "ground_state": {"method": "r²SCAN", "program": "our DFT code", "energy_above_hull_meV_per_atom": 34, "magnetic_order": "none"}, "notes_on_the_results": {"notes": ["Charges from +1 to −1 were calculated, in a supercell of 96 atoms whose images lie 11.3 Å apart. There, at one mean-value k-point, away from Γ, VASP relaxed 13 defect structures with PBEsol, and then, with r²SCAN, the best at each charge that the defect held. A relaxation stops, often at its first step in the second functional, once it is predicted to gain under 4 meV more in the first or 8 meV in the second, and that gain is counted. One that runs out of steps may have up to 50 meV left. The size correction (after Kumagai and Oba) uses a static permittivity of 17 to 21 by axis. Of three sites it is on the one that is lowest at a charge of +1, by 0.14 and 0.28 eV in PBEsol. Its other charges were started only there, and on another site its levels may differ. Of the four sites that O has, only three were calculated.", "Aligned by the mean electrostatic potential, HSE06's valence-band top lies 0.75 eV below r²SCAN's, and its conduction-band bottom 0.34 eV above r²SCAN's, whose gap is 4.41 eV with the supercell's settings. These values leave out spin–orbit coupling, which hardly changes the ground state's gap. Unless it is said below, a deep level stays put while those edges move, so its depth changes by that edge's shift.", "At a charge of +1, it has 1 Sn at 2.37 Å, 3 Hf at 2.50 to 3.01 Å and 4 O at 2.80 Å, where O had 1 Sn at 2.03 Å, 2 Hf at 2.09 to 2.16 Å and 3 O at 2.65 to 2.88 Å, and lies 0.4 Å off the site. At a charge of −1, it has 1 Sn at 2.40 Å, 3 Hf at 2.50 to 3.04 Å and 5 O at 2.80 to 2.91 Å, where O had 1 Sn at 2.03 Å, 2 Hf at 2.09 to 2.16 Å and 4 O at 2.65 to 2.88 Å, and lies 0.3 Å off the site.", "These energies put the crystal 34 meV per atom above its competing phases of other formulas, so it is taken as level with them, which narrows the chemical potentials' range or fixes them.", "The following capture's numbers are only for information, and aren't settled, since the energy of one of its two charges isn't. At a charge of 0 the defect can capture a hole from the valence-band top, which frees 4.85 eV. The atoms then move, by 2.0 amu^½ Å in mass-weighted distance, and give 1.24 eV to phonons, so the emission peaks at 3.61 eV. Of that relaxation, 0.32 eV is the correction for the cell's size, mostly for the ions' polarisation beyond it. The motion and its forces are only those within the cell. By the forces that set off that motion, the phonons' mean energy is 67 meV, and so the Huang–Rhys factor is 19. That makes the band 0.68 eV wide at half its height in the cold, and 0.73 eV at 300 K. The two states' parabolas cross 2.6 eV up, which is the classical barrier to capture without light. Any error in HSE06's gap passes into these energies. This capture is at the level (+1/0), 4.85 eV above the valence-band top and 0.66 eV below the conduction-band bottom. That isn't among the levels above, since the state at a charge of 0 misses being stable by 0.20 eV where it comes nearest. In that state the electron traps itself. 41% of its orbital is on one Sn, with 21% in all on three O and 7% on one Cl nearby. The Sn's 5 bonds to O, of 1.99 to 2.11 Å, lengthen by between 0.06 and 0.15 Å, and its bond to Cl, of 2.37 Å, lengthens by 0.10 Å.", "At a charge of −1, but for the move of the conduction-band bottom to HSE06's, electrons are bound hardly more deeply than in the perfect crystal, if at all, and may lie on the host. So that charge isn't counted. Whether a charge more negative than +1 is stable isn't known, since that turns on an energy that this method can't give.", "These numbers aren't settled, and are only for information. With the Fermi level at the valence-band top, the formation energy came out at 3.77 eV at a charge of 0 and 8.22 eV at −1. Counted from the valence-band top, the runs put the level (+1/−1) at 4.65 eV.", "Cl₂ and O₂ are taken as no richer than at 1000 K and 1 bar, and all else is at 0 K. With the Fermi level less than 1.08 eV above the valence-band top its energy is below zero, so it would form until it had pushed the Fermi level back.", "Only the nearest neighbours are listed, so longer bonds may be left out. HSE06 often makes so wide a gap too narrow, by a few tenths of an eV or, in the widest, by over 2 eV, so levels may lie further from one edge or both than is given, and one just inside the true gap may be missed. The edges' error also passes into the formation energies of charged states, and of those with a shallow or localised carrier."]}, "run_times": {"this_property": ["Our DFT code, r²SCAN single point (12 atoms, 72 k-points): 16 s on 4 vCPUs (Intel Xeon Platinum 8488C).", "Our DFT code, HSE06 single point with band energies (12 atoms, 36 k-points, bands at 2 k-points): 48 s on 16 vCPUs (AMD EPYC).", "Our DFT code, r²SCAN single point with band energies (12 atoms, 128 k-points, bands at 4 k-points): 18 s on 4 vCPUs (Intel Xeon 6975P-C).", "Our DFT code, r²SCAN DFPT Γ-point phonons, permittivity and Born charges with their ground state (12 atoms, 72 k-points, further k-points of its own for the field's response): 28 s on 16 vCPUs (AMD EPYC).", "pydefect, finite-size charge corrections, 16 runs: 2 s each on 4 vCPUs (Intel Xeon), summing to 32 s.", "Its runs, timed or not, include those on the perfect crystal, and any on an element, but not those behind its hull of competing phases."]}}